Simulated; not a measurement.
{"material": "Fm-3m LaBi(100) on Fm-3m DyH₂(111)", "family": "joints between two conductors", "design": {"substrate": "DyH2", "film": "LaBi", "fit": 1}, "method": "One abrupt interface between two stoichiometric slabs in vacuum, at 0 K, with the film strained to the substrate. Indices are on the axes of each space group's standard setting. Each crystal was relaxed beforehand in r²SCAN+rVV10 in VASP. The learned potential PET-MAD ranked its faces and endings, and with D3 chose the arrangement, and but for magnetic metals and some other magnets set the film's thinning and inner displacements and each slab's far face, which DFT holds as they are. r²SCAN+rVV10 in our DFT code (PAW, 480 eV, dipole correction) relaxed up to 6 Å on each side of the interface, and the same atoms of each slab alone, for up to three pairs of endings. The values are those of the pair with the highest work of separation less the cost of its two cuts, which is the potential's less what the bare slabs gain in DFT.", "check_against_measurements": {"summary": "The works were compared with published values for 30 pairs. The 6 pairs of solid elements, whose values rest on estimated surface energies, were 0.27 J/m² off (root mean square), but the 24 of a metal on a carbide, nitride or boride, mostly measured as liquid drops and then raised by 28% (the median by which the solid metals' calculated surface energies exceed their liquids' measured surface tensions), were 1.3 J/m² too high on average, and their differences hardly beat predicting none (1.15 against 1.26 J/m²). The work functions of 41 faces, nearly all of elements, were 0.31 eV off, and 0.11 eV too low on average. Works between other compounds, and the distance, are unchecked. About a fifth of the library was added after this comparison: most of its magnets, ordered alloys and semimetals, every crystal of over 24 atoms, and those with Pr, Nd or a noble gas.", "properties": {"work of separation": {"bar": "missed, with an error in a change of 1.18 J/m², against a bar of 0.45 and 1.44 for predicting no change", "least_change_taken_as_resolved": "1.45 J/m²"}, "contact potential": {"bar": "missed, with an error in a change of 0.41 eV, against a bar of 0.30 and 0.82 for predicting no change", "least_change_taken_as_resolved": "0.45 eV"}}}, "known_limit": "Where our DFT code holds a lanthanide's 4f shell in the core, it uses pslibrary's PAW files with an added f projector. That projector was set by agreement with VASP, so a repeat in VASP isn't wholly independent.", "warnings": ["The 4f electrons of Dy are held in the core, as for a trivalent atom, by pslibrary's PAW files with an added f projector that was set by agreement with VASP.", "Nothing tests how far the two crystals would react in time, or whether this interface could be grown. Other faces, endings or oxygen contents can give very different values."], "caution": "Some of these results are doubtful; see the notes after them.", "substrate": {"formula": "DyH2", "space_group": "Fm-3m", "lattice_lengths_A": [5.168, 5.168, 5.168], "face": "(111)", "cells_in_the_ending": 1, "outer_planes_before_relaxing": "H, Dy at 0.7 Å, H at 1.5 Å, H at 3.0 Å", "on_the_relaxed_bare_face": "each element's outermost atom lies at a depth of 0.0 Å for H and 0.9 Å for Dy", "bare_work_function_eV": 2.96}, "film": {"formula": "LaBi", "space_group": "Fm-3m", "lattice_lengths_A": [6.63, 6.63, 6.63], "face": "(100)", "cells_in_the_ending": 1, "outer_planes_before_relaxing": "LaBi, LaBi at 3.3 Å", "on_the_relaxed_bare_face": "each element's outermost atom lies at a depth of 0.0 Å for Bi and 0.2 Å for La", "note": "The lattice lengths are the unstrained crystal's, and the bare levels the strained film's.", "bare_work_function_eV": 3.75}, "fit": "5 cells of LaBi(100) on 9 of DyH₂(111), with [001] along [1-21], in 104.1 Å² and 148 atoms; the film is strained by −0.8% and −4.5% in the plane and +0.4% along its normal", "values": {"work_of_separation_J_per_m2": 1.08, "shortest_distance_across_A": 2.47, "contact_potential_eV": 0.8}, "standard_errors": {}, "definitions": {"work_of_separation_J_per_m2": "The energy to part the interface into two relaxed slabs, with the film still strained.", "shortest_distance_across_A": "The shortest distance between an atom of the substrate and one of the film.", "contact_potential_eV": "The film's work function less the substrate's, on the bare faces that join."}, "search": ["the learned potential PET-MAD, with D3's dispersion, relaxed 32 placings, and has a work of separation of 1.39 J/m² for this one", "DyH₂ ends, before relaxing and in one cell of its face, in H, Dy at 0.7 Å, H at 1.5 Å, H at 3.0 Å", "LaBi ends, before relaxing and in one cell of its face, in LaBi, LaBi at 3.3 Å", "the potential has no spin, and was given Y in place of Dy"], "other_endings": [], "bonding": "shortest distance across 2.47 Å (La–H, the film's atom first); contacts within 1.17 times their covalent radii and 0.7 Å of both atoms' shortest: La–H 3.8 per nm² at 2.47–2.58 Å, Bi–Dy 9.6 per nm² at 3.24–3.88 Å", "structure": {"cell_A": [[0.0, 6.33, 0.0], [-16.445, -3.165, 0.0], [0.0, 0.0, 38.4]], "symbols": "H Dy H H Dy H H Dy H H Dy H H Dy H H Dy H H Dy H H Dy H H Dy H H Dy H H Dy H H Dy H H Dy H H Dy H H Dy H H Dy H H Dy H H Dy H H Dy H H Dy H H Dy H H Dy H H Dy H H Dy H H Dy H H Dy H H Dy H H Dy H H Dy H H Dy H H Dy H H Dy H H Dy H H Dy H H Dy H H Dy H La Bi La Bi La Bi La Bi La Bi La Bi La Bi La Bi La Bi La Bi La Bi La Bi La Bi La Bi La Bi La Bi La Bi La Bi La Bi La Bi", "substrate_atoms": 108, "positions_from_the_learned_potential_A": [[-14.62, 2.11, 7.69], [-14.63, -0.0, 8.62], [-12.8, 1.05, 9.3], [-14.63, -0.0, 10.81], [-12.8, 1.05, 11.59], [-14.63, 2.11, 12.34], [-12.79, 1.06, 13.84], [-14.62, 2.11, 14.55], [-14.62, -0.02, 15.23], [-14.62, 2.05, 16.77], [-14.61, -0.05, 17.4], [-12.94, 1.05, 18.13], [-10.97, 2.11, 7.69], [-10.97, -0.0, 8.62], [-9.15, 1.05, 9.3], [-10.97, -0.0, 10.81], [-9.14, 1.05, 11.59], [-10.97, 2.11, 12.34], [-9.14, 1.06, 13.85], [-10.96, 2.11, 14.6], [-10.96, 0.03, 15.4], [-10.97, 2.14, 16.88], [-10.97, 0.06, 17.66], [-8.95, 1.09, 18.44], [-12.8, -1.05, 7.69], [-12.8, 3.16, 8.62], [-10.98, 4.22, 9.3], [-12.8, 3.16, 10.81], [-10.97, 4.22, 11.59], [-12.8, -1.06, 12.34], [-10.95, 4.22, 13.84], [-12.76, -1.05, 14.56], [-12.79, 3.17, 15.38], [-12.68, -1.04, 16.82], [-12.83, 3.15, 17.6], [-11.04, -2.04, 18.45], [-7.32, 2.11, 7.69], [-7.32, -0.0, 8.62], [-5.49, 1.05, 9.3], [-7.32, -0.0, 10.81], [-5.49, 1.05, 11.59], [-7.32, 2.11, 12.34], [-5.48, 1.05, 13.87], [-7.33, 2.09, 14.57], [-7.29, -0.03, 15.38], [-7.4, 2.04, 16.86], [-7.24, -0.05, 17.59], [-5.45, 1.03, 17.03], [-9.14, -1.05, 7.69], [-9.14, 3.16, 8.62], [-7.32, 4.22, 9.3], [-9.14, 3.16, 10.81], [-7.32, 4.22, 11.59], [-9.14, -1.06, 12.34], [-7.31, 4.21, 13.87], [-9.15, -1.05, 14.59], [-9.13, 3.18, 15.39], [-9.2, -1.0, 16.88], [-9.15, 3.18, 17.61], [-7.33, 4.2, 17.08], [-3.66, 2.11, 7.69], [-3.66, -0.0, 8.62], [-1.84, 1.05, 9.3], [-3.66, -0.0, 10.81], [-1.83, 1.05, 11.59], [-3.66, 2.11, 12.34], [-1.84, 1.06, 13.85], [-3.64, 2.12, 14.59], [-3.66, 0.01, 15.39], [-3.58, 2.17, 16.88], [-3.64, 0.01, 17.61], [-1.75, 1.12, 18.45], [-5.49, -1.05, 7.69], [-5.49, 3.16, 8.62], [-3.67, 4.22, 9.3], [-5.49, 3.16, 10.81], [-3.66, 4.22, 11.59], [-5.49, -1.06, 12.34], [-3.65, 4.22, 13.85], [-5.46, 5.26, 14.57], [-5.51, 3.13, 15.38], [-5.39, 5.2, 16.86], [-5.54, 3.11, 17.59], [-3.84, 4.25, 18.43], [-0.01, 2.11, 7.69], [-0.01, 6.33, 8.62], [-14.63, -2.11, 9.3], [-0.01, -0.0, 10.81], [-14.62, -2.11, 11.59], [-0.01, 2.11, 12.34], [-14.62, -2.1, 13.85], [-0.04, 2.11, 14.56], [-16.44, -3.16, 15.38], [-0.1, 2.13, 16.83], [-16.39, 3.15, 17.61], [-14.61, -2.15, 16.84], [-1.83, 5.28, 7.69], [-1.83, 3.16, 8.62], [-0.01, 4.22, 9.3], [-1.84, 3.16, 10.81], [-0.01, 4.22, 11.59], [-1.84, 5.27, 12.34], [-0.01, 4.23, 13.84], [-1.82, 5.28, 14.6], [-1.83, 3.19, 15.4], [-1.8, 5.31, 16.89], [-1.81, 3.23, 17.67], [-16.26, 1.05, 18.2], [-14.64, -1.82, 30.57], [-1.49, 1.34, 30.71], [-14.64, 1.34, 27.39], [-14.65, -1.83, 27.35], [-14.64, -1.82, 24.1], [-14.64, 1.34, 23.99], [-14.64, 1.32, 20.82], [-14.63, -1.86, 20.15], [-4.78, 1.34, 30.57], [-8.07, 1.34, 30.71], [-4.77, 4.5, 27.39], [-4.78, 1.34, 27.35], [-4.78, 1.35, 24.08], [-4.79, 4.51, 24.05], [-4.71, 4.51, 20.88], [-4.84, 1.33, 20.3], [-1.49, 4.51, 30.57], [-4.78, 4.5, 30.71], [-1.48, 1.34, 27.39], [-1.49, 4.5, 27.35], [-1.49, 4.51, 24.06], [-1.49, 1.34, 24.1], [-1.51, 1.34, 20.94], [-1.49, 4.53, 20.65], [-11.35, 1.34, 30.57], [-14.64, 1.34, 30.71], [-11.35, -1.83, 27.39], [-11.36, 1.34, 27.35], [-11.35, 1.34, 24.06], [-11.35, -1.82, 24.1], [-11.3, -1.82, 20.94], [-11.35, 1.37, 20.63], [-8.07, 4.51, 30.57], [-11.35, -1.82, 30.71], [-8.06, 1.34, 27.39], [-8.07, 4.5, 27.35], [-8.06, 4.52, 24.07], [-8.05, 1.35, 24.05], [-8.12, 1.35, 20.88], [-7.98, 4.51, 20.31]], "relaxed_positions_A": [[-14.62, 2.11, 7.69], [-14.63, -0.0, 8.62], [-12.8, 1.05, 9.3], [-14.63, -0.0, 10.81], [-12.8, 1.05, 11.59], [-14.63, 2.11, 12.34], [-12.78, 1.06, 13.81], [-14.62, 2.09, 14.52], [-14.62, -0.04, 15.19], [-14.62, 2.04, 16.75], [-14.62, -0.03, 17.31], [-13.03, 1.04, 18.2], [-10.97, 2.11, 7.69], [-10.97, -0.0, 8.62], [-9.15, 1.05, 9.3], [-10.97, -0.0, 10.81], [-9.14, 1.05, 11.59], [-10.97, 2.11, 12.34], [-9.16, 1.06, 13.82], [-10.98, 2.11, 14.6], [-10.96, 0.0, 15.36], [-10.99, 2.13, 16.86], [-10.99, 0.03, 17.57], [-8.95, 1.12, 18.42], [-12.8, -1.05, 7.69], [-12.8, 3.16, 8.62], [-10.98, 4.22, 9.3], [-12.8, 3.16, 10.81], [-10.97, 4.22, 11.59], [-12.8, -1.06, 12.34], [-10.95, 4.21, 13.82], [-12.75, -1.05, 14.53], [-12.8, 3.17, 15.34], [-12.7, -1.07, 16.81], [-12.84, 3.12, 17.54], [-11.05, -2.05, 18.41], [-7.32, 2.11, 7.69], [-7.32, -0.0, 8.62], [-5.49, 1.05, 9.3], [-7.32, -0.0, 10.81], [-5.49, 1.05, 11.59], [-7.32, 2.11, 12.34], [-5.48, 1.03, 13.85], [-7.34, 2.08, 14.52], [-7.28, -0.04, 15.35], [-7.39, 2.05, 16.82], [-7.27, -0.03, 17.54], [-5.46, 1.03, 17.07], [-9.14, -1.05, 7.69], [-9.14, 3.16, 8.62], [-7.32, 4.22, 9.3], [-9.14, 3.16, 10.81], [-7.32, 4.22, 11.59], [-9.14, -1.06, 12.34], [-7.32, 4.2, 13.85], [-9.16, -1.03, 14.56], [-9.13, 3.18, 15.35], [-9.2, -1.01, 16.85], [-9.16, 3.16, 17.55], [-7.34, 4.2, 17.11], [-3.66, 2.11, 7.69], [-3.66, -0.0, 8.62], [-1.84, 1.05, 9.3], [-3.66, -0.0, 10.81], [-1.83, 1.05, 11.59], [-3.66, 2.11, 12.34], [-1.85, 1.05, 13.82], [-3.64, 2.13, 14.56], [-3.67, 0.02, 15.35], [-3.59, 2.15, 16.85], [-3.63, -0.01, 17.55], [-1.75, 1.11, 18.41], [-5.49, -1.05, 7.69], [-5.49, 3.16, 8.62], [-3.67, 4.22, 9.3], [-5.49, 3.16, 10.81], [-3.66, 4.22, 11.59], [-5.49, -1.06, 12.34], [-3.64, 4.23, 13.81], [-5.46, 5.24, 14.52], [-5.52, 3.12, 15.34], [-5.41, 5.21, 16.82], [-5.52, 3.14, 17.52], [-3.85, 4.28, 18.42], [-0.01, 2.11, 7.69], [-0.01, 6.33, 8.62], [-14.63, -2.11, 9.3], [-0.01, -0.0, 10.81], [-14.62, -2.11, 11.59], [-0.01, 2.11, 12.34], [-14.62, -2.12, 13.83], [-0.05, 2.11, 14.53], [-16.44, -3.16, 15.33], [-0.1, 2.1, 16.81], [-16.41, 3.12, 17.54], [-14.62, -2.17, 16.79], [-1.83, 5.28, 7.69], [-1.83, 3.16, 8.62], [-0.01, 4.22, 9.3], [-1.84, 3.16, 10.81], [-0.01, 4.22, 11.59], [-1.84, 5.27, 12.34], [-0.02, 4.22, 13.81], [-1.82, 5.27, 14.6], [-1.84, 3.17, 15.36], [-1.81, 5.29, 16.86], [-1.81, 3.2, 17.57], [-16.19, 1.05, 18.24], [-14.64, -1.79, 30.51], [-1.48, 1.37, 30.65], [-14.64, 1.37, 27.32], [-14.64, -1.79, 27.29], [-14.64, -1.8, 24.0], [-14.64, 1.37, 23.92], [-14.64, 1.29, 20.66], [-14.64, -1.89, 20.05], [-4.77, 1.37, 30.51], [-8.06, 1.37, 30.65], [-4.77, 4.53, 27.32], [-4.77, 1.37, 27.29], [-4.78, 1.38, 23.99], [-4.78, 4.54, 24.03], [-4.71, 4.54, 20.83], [-4.84, 1.36, 20.23], [-1.48, 4.54, 30.51], [-4.77, 4.54, 30.65], [-1.48, 1.37, 27.32], [-1.48, 4.53, 27.29], [-1.48, 4.53, 23.99], [-1.48, 1.37, 24.04], [-1.52, 1.34, 20.85], [-1.5, 4.53, 20.56], [-11.35, 1.37, 30.51], [-14.64, 1.37, 30.65], [-11.35, -1.8, 27.32], [-11.35, 1.37, 27.29], [-11.35, 1.37, 23.99], [-11.35, -1.8, 24.05], [-11.32, -1.81, 20.85], [-11.33, 1.38, 20.56], [-8.06, 4.54, 30.51], [-11.35, -1.79, 30.65], [-8.06, 1.37, 27.32], [-8.06, 4.53, 27.29], [-8.06, 4.55, 23.99], [-8.05, 1.38, 24.03], [-8.12, 1.38, 20.84], [-8.0, 4.53, 20.25]], "largest_force_eV_per_A": 0.042}, "notes_on_the_results": {"warnings": ["LaBi has few states at its Fermi level, which its faces, strain or doping can therefore move, and it's calculated without spin–orbit coupling.", "The joined cell has rearranged, moving an atom of H in DyH₂ by 1.5 Å, and another search could end elsewhere."]}, "run_times": ["structure search with the learned potential PET-MAD and D3 (148 atoms): 259 s on 16 vCPUs (AMD EPYC).", "r²SCAN+rVV10 relaxation of a slab in our DFT code, 3 runs (40 to 148 atoms): 117 to 485 s each on 16 vCPUs (AMD EPYC, Intel Xeon).", "r²SCAN+rVV10 single point of a slab in our DFT code (148 atoms): 738 s on 60 vCPUs (Intel Xeon).", "r²SCAN+rVV10 single point of a slab in our DFT code, 2 runs (40 to 108 atoms): 163 to 317 s each on 16 vCPUs (Intel Xeon)."]}